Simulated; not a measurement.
{"formula": "Sr3Ta6Si4O26", "space_group": "P-62m", "property": "point defect", "of": {"defect": "Fe on Ta's site"}, "method": {"name": "HSE06 supercell at one k-point, with the atoms held where r²SCAN left them after a search in PBEsol, and corrected for its size", "program": "VASP 6.6.1, with our DFT code for the band gap and the permittivities, and pydefect 0.10.1 for the correction", "known_error": "Twelve levels of V to Ni in five semiconductors, none an oxide or halide, lay 0.2 eV too near the valence band on average and up to 0.75."}, "notes": ["Charges from +3 to −3 were calculated, in a supercell of 117 atoms whose images lie 11.7 Å apart. There, at one mean-value k-point, away from Γ, VASP relaxed 36 defect structures with PBEsol, and then, with r²SCAN, the best at each charge that the defect held. A relaxation stops, often at its first step in the second functional, once it is predicted to gain under 4 meV more in the first or 8 meV in the second, and that gain is counted. One that runs out of steps may have up to 50 meV left. The size correction (after Kumagai and Oba) uses a static permittivity of 30 to 71 by axis.", "Only the nearest neighbours are listed, so longer bonds may be left out.", "The remaining notes are on the crystal's structure and ground state.", "In a wide-gap oxide of Ti, V, Nb, Ta, Mo or W, the gap in r²SCAN is typically 0 to 15% below the measured edge of absorption, by our tests."], "caution": "Some of these results are doubtful; see the notes after them.", "structure": {"cell": {"a": 8.932, "c": 7.633}, "sites": [["Sr", "3f", 0.3993, 0, 0], ["Ta", "6i", 0.7616, 0, 0.255], ["Si", "4h", "1/3", "2/3", 0.2891], ["O", "2d", "1/3", "2/3", 0.5], ["O", "3f", 0.7848, 0, 0], ["O", "3g", 0.713, 0, 0.5], ["O", "6i", 0.187, 0, 0.2713], ["O", "12l", 0.1774, 0.6868, 0.2061]], "relaxed_in": "r²SCAN", "starting_structure": "a measured one from the Crystallography Open Database"}, "values": {"host_band_gap_eV": 4.71, "stable_charges": [2, 0, -1, -2, -3], "further_charges_may_be_stable": true, "transition_levels": [{"charges": "+2/0", "above_valence_band_eV": 0.88, "below_conduction_band_eV": 3.83}, {"charges": "0/-1", "above_valence_band_eV": 0.94, "below_conduction_band_eV": 3.77}, {"charges": "-1/-2", "above_valence_band_eV": 1.24, "below_conduction_band_eV": 3.47}, {"charges": "-2/-3", "above_valence_band_eV": 4.2, "below_conduction_band_eV": 0.51}]}, "ground_state": {"method": "r²SCAN", "program": "our DFT code", "energy_above_hull_meV_per_atom": 5, "magnetic_order": "none"}, "notes_on_the_results": {"notes": ["VASP then ran HSE06 on eight of the defect's structures and on the perfect cell, with the atoms held. Those are the states that were stable in r²SCAN or might become so, with any other spin that lay lowest in PBEsol but that neither of the two could hold, and the hybrid hasn't tested any other charge. The valence-band top is the perfect cell's highest level, moved by r²SCAN's step from its k-point to the true top, and the gap of 4.7 eV is HSE06's by our DFT code. These values leave out spin–orbit coupling, which narrows the ground state's gap by 0.04 eV.", "As the Fermi level rises through the gap, the defect's charge goes from +2 to 0, then −1, then −2, then −3. (+2/0) lies 0.88 eV above the valence-band top and 3.83 eV below the conduction-band bottom. It takes more than one electron at once (negative U), and there the charge +1 lies 0.18 eV higher. (0/−1) lies 0.94 eV above the valence-band top and 3.77 eV below the conduction-band bottom. (−1/−2) lies 1.24 eV above the valence-band top and 3.47 eV below the conduction-band bottom. (−2/−3) lies 4.20 eV above the valence-band top and 0.51 eV below the conduction-band bottom.", "Counting from the valence-band top, the study from r²SCAN's energies, in the same gap, has (+2/0) at 1.01 eV; (0/−1) at 1.75 eV; (−1/−2) at 2.00 eV; (−2/−3) at 4.23 eV.", "At a charge of −3, with four unpaired electrons and 94% of the atoms' spin on one Fe, it has 6 O at 1.95 to 2.12 Å, where Ta had 6 O at 1.92 to 2.04 Å. At a charge of −2, with five unpaired electrons and 88% of the atoms' spin on one Fe, it has 6 O at 1.90 to 2.06 Å, where Ta had 6 O at 1.92 to 2.04 Å. At a charge of −1, with four unpaired electrons and 90% of the atoms' spin on one Fe, it has 6 O at 1.81 to 2.02 Å, where Ta had 6 O at 1.92 to 2.04 Å. At a charge of 0, with three unpaired electrons and 88% of the atoms' spin on one Fe, it has 6 O at 1.79 to 1.95 Å, where Ta had 6 O at 1.92 to 2.04 Å. At a charge of +2, with five unpaired electrons and 48% of the atoms' spin on one Fe, it has 6 O at 1.75 to 1.88 Å, where Ta had 6 O at 1.92 to 2.04 Å.", "At a charge of +1, HSE06 leaves a force of 1.9 eV/Å, net of any in the perfect cell, on an atom of a localised state that misses being stable by 0.18 eV, so that state might gain up to some tenths of an eV by relaxing.", "At a charge of 0 at least one starting structure didn't settle, or rearranged the whole cell, and is left out. Where Fe has a partly filled d or f shell, its levels are less sure, since its structures and spins come from semilocal functionals, and a hybrid too can misplace such a shell. At a charge of +3 a state with four unpaired electrons lay lowest in PBEsol, but had some of its charge in a band. So the one that was kept, with no unpaired electrons, may be an excited state, and that charge more stable than it seems.", "These further numbers aren't settled. Another state at a charge of +3 isn't counted, since a carrier is held only weakly or loosely, and a distortion that wasn't calculated might trap it. If it is counted, then by HSE06's own states, at +3, +2, +1, 0, −1, −2 and −3, (+3/+2) lies 0.11 eV above the valence-band top. The energy of so spread a hole depends on the cell. At its one k-point, the perfect crystal's highest filled level lies 0.01 eV below the valence-band top, and the hole gains up to 0.08 eV by exchange with itself.", "In the study in r²SCAN, the last hole at a charge of +2 is bound hardly more deeply, if at all, than one that traps itself in the perfect crystal, which gains 1.05 eV with its self-interaction avoided. So it may belong or pass to the host, and that charge may not be stable. In such a compound of Ta, HSE06's gap may be too wide as well as too narrow, and the levels' depths err with it."]}, "run_times": {"this_property": ["Our DFT code, HSE06 single point (39 atoms, 3×3×3 k-mesh): 2.5 min on 16 vCPUs (AMD EPYC).", "Our DFT code, r²SCAN single point with band energies (39 atoms, 4×4×4 k-mesh, bands at 4 k-points): 16 s on 16 vCPUs (AMD EPYC).", "Our DFT code, r²SCAN DFPT Γ-point phonons, permittivity and Born charges with their ground state (39 atoms, 3×3×3 k-mesh, further k-points of its own for the field's response): 2.7 min on 16 vCPUs (AMD EPYC).", "pydefect, finite-size charge corrections, 46 runs: 2 to 4 s each on 4 vCPUs, summing to 2.2 min.", "Its runs, timed or not, include those on the perfect crystal, and the semilocal search for the defect's structures."]}}